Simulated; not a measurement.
{"series": "Mo_W in monolayer WSe₂", "what_changes": "the biaxial strain", "about": "These values are gathered from the members' own records, and the series may have further members that aren't given here. A pair of members is compared in the methods that have both. The methods disagree on it if two put it in opposite orders, each by more than any stated margin, and it's otherwise too close to tell if one is within that margin. Signs are counted likewise. A percentage is null where the mean size is within the margin. Agreement between methods doesn't show that they're right.", "quantities": [{"quantity": "the neutral defect's formation energy, with every element from its own phase, in eV", "methods_and_checks": ["Plane-wave DFT, of single defects or pairs in free-standing monolayers, in cells of 72 to 252 sites at Γ, with no spin–orbit coupling. Each charge's lowest shape and spin was searched for, and charged cells are corrected to a lone defect. HSE06, r²SCAN+rVV10 and rev-vdW-DF2 are relaxed on their own lattices. The screened hybrid, whose exact exchange follows the sheet's screening, is a single point on HSE06's structure. X_Y is X on a site of Y, v a vacancy, ad an adatom and i an interstitial. The levels missed their lab check, by about 15% of the gap against 12 that were measured on substrates, and ordered those no better than chance. HSE06's type of doping was right in 24 of 26 cases. No formation energy was checked against a measurement."], "members": [{"member": "-2%", "HSE06": -0.39, "r²SCAN+rVV10": -0.43, "rev-vdW-DF2": -0.38}, {"member": "0%", "HSE06": -0.38, "r²SCAN+rVV10": -0.44, "rev-vdW-DF2": -0.38}, {"member": "+2%", "HSE06": -0.38, "r²SCAN+rVV10": -0.45, "rev-vdW-DF2": -0.39}, {"member": "+4%", "HSE06": -0.39, "r²SCAN+rVV10": -0.47, "rev-vdW-DF2": -0.4}], "agreement": {"margin": 0.1, "all methods": {"on_each_member's_sign": {"agree": 4, "disagree": 0}, "on_each_pair's_order": {"agree": 0, "disagree": 0, "too_close_to_tell": 6}}, "r²SCAN+rVV10 against HSE06": {"on_each_member's_sign": {"agree": 4, "disagree": 0}, "on_each_pair's_order": {"agree": 0, "disagree": 0, "too_close_to_tell": 6}, "mean_difference": -0.0625, "mean_absolute_difference_as_percent_of_the_mean_size": 16.2, "mean_absolute_difference_in_changes_between_members_as_percent_of_their_mean_size": null}, "rev-vdW-DF2 against HSE06": {"on_each_member's_sign": {"agree": 4, "disagree": 0}, "on_each_pair's_order": {"agree": 0, "disagree": 0, "too_close_to_tell": 6}, "mean_difference": -0.0025, "mean_absolute_difference_as_percent_of_the_mean_size": 1.9, "mean_absolute_difference_in_changes_between_members_as_percent_of_their_mean_size": null}}}, {"quantity": "the (0/-1) level, in eV above the middle of each method's own gap", "methods_and_checks": ["Plane-wave DFT, of single defects or pairs in free-standing monolayers, in cells of 72 to 252 sites at Γ, with no spin–orbit coupling. Each charge's lowest shape and spin was searched for, and charged cells are corrected to a lone defect. HSE06, r²SCAN+rVV10 and rev-vdW-DF2 are relaxed on their own lattices. The screened hybrid, whose exact exchange follows the sheet's screening, is a single point on HSE06's structure. X_Y is X on a site of Y, v a vacancy, ad an adatom and i an interstitial. The levels missed their lab check, by about 15% of the gap against 12 that were measured on substrates, and ordered those no better than chance. HSE06's type of doping was right in 24 of 26 cases. No formation energy was checked against a measurement."], "members": [{"member": "-2%", "note": "HSE06's gap is 2.15 eV.", "HSE06": 1.32, "screened hybrid": 1.29}, {"member": "0%", "note": "HSE06's gap is 2.08 eV.", "HSE06": 1.26, "screened hybrid": 1.27}, {"member": "+2%", "note": "No such level was found in or near the gap."}, {"member": "+4%", "note": "No such level was found in or near the gap."}], "agreement": {"margin": 0.1, "screened hybrid against HSE06": {"on_each_member's_sign": {"agree": 2, "disagree": 0}, "on_each_pair's_order": {"agree": 0, "disagree": 0, "too_close_to_tell": 1}, "mean_difference": -0.01, "mean_absolute_difference_as_percent_of_the_mean_size": 1.6, "mean_absolute_difference_in_changes_between_members_as_percent_of_their_mean_size": null}}}]}